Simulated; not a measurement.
{"formula": "Ti2VW", "space_group": "F-43m", "property": "optical response and colour of a metal", "method": {"name": "r²SCAN", "program": "dft", "known_error": "In our tests on 21 metals, its reflectance near 633 nm missed the measured one by 4 percentage points in the median, but by 19 to 28 in copper, TiN and AuAl₂, and in an earlier test by 38 in VN."}, "notes": ["The spectrum is that of independent particles, without local fields or spin–orbit coupling. The free electrons' damping isn't calculated, but taken as 0.1 eV. The transitions between bands are smeared by 0.1 eV, and their lifetimes, which would smooth peaks and dips, are left out.", "A reflectance is a flat surface's at normal incidence, and the colour is that of its mirror reflection in daylight. They and ε are means over polarisations. The film is free-standing and has that mean ε, and the sunlight is AM1.5G. The sphere is far smaller than the wavelength, and a value for a range is a mean over photon energy. The dip is the lowest clear local minimum from 390 to 750 nm, and its place is only rough.", "These are the figures of the magnetic order that is given, and can change much with that order. The plasma energy and colour can be far off if the moments are false.", "The lowest plasmon is taken as the first energy at which ε₁ rises through zero with an ε₂ under 2, or under 5 if that zero is sharp. The strongest peak of energy loss can lie far higher. Over 8 eV ε₁ often grazes zero, so the plasmon can be many eV wide, and another zero could have counted. Its energy hasn't been tested against measurement.", "The remaining notes are on the crystal's structure and ground state.", "r²SCAN can give a metal moments that are too large, or that the real one lacks, and can choose the wrong order."], "structure": {"cell": {"a": 6.315}, "sites": [["Ti", "4a", 0, 0, 0], ["Ti", "4c", 0.25, 0.25, 0.25], ["V", "4b", 0.5, 0.5, 0.5], ["W", "4d", 0.75, 0.75, 0.75]], "relaxed_in": "r²SCAN", "starting_structure": "a calculated one from the Open Quantum Materials Database"}, "values": {"unscreened_plasma_energy_of_free_electrons_eV": 5.8, "lowest_plasmon_eV": 10.19, "interband_onset_eV": null, "reflectance_percent": {"450 nm": 50, "550 nm": 51, "633 nm": 54, "650 nm": 55}, "permittivity_at_633_nm": {"ε1": -0.98, "ε2": 19}, "dip_in_reflectance": {"wavelength_nm": 390, "reflectance_percent": 48}, "interband_ε2": {"0.5 eV": 32, "0.75 eV": 18, "1 eV": 36, "1.25 eV": 31, "1.5 eV": 26, "2 eV": 18, "3 eV": 17, "5 eV": 13}, "plasmonic_quality_−ε1/ε2_at_633_nm": 0.05, "colour_CIELAB": {"L*": 77, "a*": 1, "b*": 2, "C*": 2}, "sunlight_absorbed_by_an_opaque_piece_percent": 40, "daylight_through_a_10_nm_film_percent": 24, "absorption_of_a_small_sphere_in_water_um2_per_um3": {"400 to 700 nm": 13, "700 to 1350 nm": 5.0}, "mean_interband_ε2_from_800_to_2500_nm": 28}, "ground_state": {"method": "r²SCAN", "program": "dft", "energy_above_hull_meV_per_atom": 75, "magnetic_order": "ferromagnetic"}, "notes_on_the_results": {"notes": ["The mean ε₁ first rises through zero at 2.02 eV, but with an ε₂ of 19 that is too damped to count as a plasmon. The lowest zero that is sharp, or has little loss, is the plasmon at 10.19 eV.", "Up to 8 eV, the mean ε₂ of the transitions between bands has local peaks of 35 at 1.0 eV and 25 at 4.1 eV. It is already over 1 at 0.3 eV, the lowest energy that is looked at, so no onset is given. A clear window, in which it stays under 1 just above the plasmon, is looked for only where the plasmon lies under 5 eV.", "Between 0.5 and 5 eV, a small sphere of it in water absorbs with its most prominent peak at 3.68 eV, where its cross-section for each volume is 20 μm² per μm³ and ε is 3.4 + 17i. By 5 eV that cross-section has risen further, to 32. The sphere's plasmon needs ε₁ near −3.5 and a small ε₂."]}, "run_times": {"this_property": ["r²SCAN single point with independent-particle optics (4 atoms, 15×15×15 k-mesh, 68 bands, k·p interpolation between the k-points, spin-polarised): 83 s on 4 vCPUs (AMD EPYC)."]}}